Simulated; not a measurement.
{"formula": "YPt2B2", "space_group": "C2/c", "property": "optical response and colour of a metal", "method": {"name": "r²SCAN", "program": "dft", "known_error": "In our tests on 21 metals, its reflectance near 633 nm missed the measured one by 4 percentage points in the median, but by 19 to 28 in copper, TiN and AuAl₂, and in an earlier test by 38 in VN."}, "notes": ["The spectrum is that of independent particles, without local fields or spin–orbit coupling. The free electrons' damping isn't calculated, but taken as 0.1 eV. The transitions between bands are smeared by 0.1 eV, and their lifetimes, which would smooth peaks and dips, are left out.", "A reflectance is a flat surface's at normal incidence, and the colour is that of its mirror reflection in daylight. They and ε are means over polarisations. The film is free-standing and has that mean ε, and the sunlight is AM1.5G. The sphere is far smaller than the wavelength, and a value for a range is a mean over photon energy.", "The lowest plasmon is taken as the first energy at which ε₁ rises through zero with an ε₂ under 2, or under 5 if that zero is sharp. The strongest peak of energy loss can lie far higher. Over 8 eV ε₁ often grazes zero, so the plasmon can be many eV wide, and another zero could have counted. Its energy hasn't been tested against measurement."], "values": {"unscreened_plasma_energy_of_free_electrons_eV": 3.36, "least_unscreened_plasma_energy_over_polarisations_eV": 2.53, "polarisation_of_plasmon_and_onset": "in the direction in which the crystal conducts best", "lowest_plasmon_eV": 15.8, "interband_onset_eV": null, "reflectance_percent": {"450 nm": 38, "550 nm": 44, "633 nm": 47, "650 nm": 47}, "permittivity_at_633_nm": {"ε1": 2.6, "ε2": 15}, "interband_ε2": {"0.5 eV": 45, "0.75 eV": 33, "1 eV": 25, "1.25 eV": 27, "1.5 eV": 18, "2 eV": 15, "3 eV": 10, "5 eV": 8.2}, "colour_CIELAB": {"L*": 72, "a*": 1, "b*": 7, "C*": 7}, "sunlight_absorbed_by_an_opaque_piece_percent": 49, "daylight_through_a_10_nm_film_percent": 34, "width_of_hyperbolic_range_eV": 0.0, "absorption_of_a_small_sphere_in_water_um2_per_um3": {"400 to 700 nm": 17, "700 to 1350 nm": 6.7}, "mean_interband_ε2_from_800_to_2500_nm": 28}, "structure": {"cell": {"a": 8.857, "b": 5.516, "c": 7.389, "beta": 126.69}, "sites": [["Y", "4e", 0, 0.1354, 0.25], ["Pt", "8f", 0.181, 0.346, 0.7962], ["B", "8f", 0.1015, 0.4238, 0.0218]], "relaxed_in": "r²SCAN", "starting_structure": "a guess, made by putting other elements into another crystal's structure, and relaxing or resizing it with learned potentials"}, "ground_state": {"method": "r²SCAN", "program": "dft", "energy_above_hull_meV_per_atom": 68, "magnetic_order": "none"}, "notes_on_the_results": {"notes": ["The free electrons' plasma energy is 3.36 eV (4.1 along b, 3.3 at 10° from a and 2.5 at 27° from c). The plasmon is given for light polarised in the direction in which the crystal conducts best. That polarisation's ε₁ first rises through zero at 1.89 eV, but with an ε₂ of 12 that is too damped to count as a plasmon. The lowest zero that is sharp, or has little loss, is the plasmon at 15.80 eV.", "For light polarised in the direction in which the crystal conducts best, the ε₂ of the transitions between bands is already over 1 at 0.3 eV, the lowest energy that is looked at, so no onset is given. A clear window, in which it stays under 1 just above the plasmon, is looked for only where the plasmon lies under 5 eV.", "At 633 nm, by axis, ε is −0.23 + 17i at 13° from a, 0.11 + 12i along b and 8.0 + 17i at 23° from c. Depending on the polarisation, the reflectance runs from 45 to 50%, a contrast of 6 points by the unrounded values.", "The absorption of a small sphere of it in water has no strong, clear peak between 0.5 and 5 eV, but rises to 47 μm² per μm³ by 5 eV. The sphere's plasmon needs ε₁ near −3.5 and a small ε₂.", "From 5.19 eV to 8 eV, the highest that is looked at, ε₁ is negative for one polarisation and positive for another, and that is the widest of several such stretches. But to count as hyperbolic it has to be larger in size than ε₂ in both, and no such range is 0.05 eV wide. Within that stretch it comes nearest at 7.72 eV, where ε is −1.2 + 5.1i at 59° from a and 0.88 + 5.1i along b."]}, "run_times": {"this_property": ["r²SCAN single point with independent-particle optics (10 atoms, 432 k-points, 216-point k-mesh for the optics, 130 bands, k·p interpolation between the k-points): 31 s on 16 vCPUs (AMD EPYC)."]}}